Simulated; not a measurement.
{"formula": "Ca4Rh8P7", "space_group": "P2_1/m", "property": "relaxed structure and formation energy", "method": {"name": "r²SCAN", "program": "dft", "known_error": "On compounds other than oxides and halides in our tests, it missed measured formation enthalpies by 0.06 eV per atom and volumes by 1.6% on average. Its competing phases and elements may have used any of our builds. Put on one zero, their energies agreed within 0.13 meV per atom in nine of ten, but about one magnetic run in fifty ended in another state."}, "notes": ["A learned potential took the relaxation's first steps, and DFT finished it. No distortion of lower symmetry was looked for, except any that an order of spins or orbitals brings, so the crystal may be unstable against one.", "The hull is built from a list of measured and predicted phases of these elements, in the same method. Most of those were relaxed by a learned potential and then loosely by DFT, which in a few left the potential's cell as it was.", "In our tests the cohesive energies of 22 transition metals missed by 0.4 eV per atom on average, and a compound carries its elements' errors in proportion.", "The states at the Fermi level are averaged over about 0.1 eV.", "A label such as Ca1 counts that element's sites, in the structure's order.", "The formation energy is relative to fcc Ca, fcc Rh and black P (measured enthalpies usually start from red P or else from white P, which lies higher).", "Our list of phases has no other structure of this formula, so none was compared."], "structure": {"cell": {"a": 12.522, "b": 3.945, "c": 13.052, "beta": 99.08}, "sites": [["Ca", "2e", 0.0147, 0.25, 0.2084], ["Ca", "2e", 0.6032, 0.25, 0.7092], ["Ca", "2e", 0.7139, 0.25, 0.0638], ["Ca", "2e", 0.7817, 0.25, 0.3941], ["Rh", "2e", 0.0537, 0.25, 0.4525], ["Rh", "2e", 0.1634, 0.25, 0.7741], ["Rh", "2e", 0.2279, 0.25, 0.1045], ["Rh", "2e", 0.4167, 0.25, 0.5009], ["Rh", "2e", 0.4853, 0.25, 0.9252], ["Rh", "2e", 0.5614, 0.25, 0.2247], ["Rh", "2e", 0.8399, 0.25, 0.6404], ["Rh", "2e", 0.9244, 0.25, 0.9711], ["P", "2e", 0.028, 0.25, 0.6277], ["P", "2e", 0.1104, 0.25, 0.9394], ["P", "2e", 0.2393, 0.25, 0.4241], ["P", "2e", 0.3451, 0.25, 0.7829], ["P", "2e", 0.4102, 0.25, 0.0872], ["P", "2e", 0.5534, 0.25, 0.4], ["P", "2e", 0.8119, 0.25, 0.8117]], "relaxed_in": "r²SCAN", "before_relaxation": {"source": "a guess, made by putting other elements into another crystal's structure, and relaxing or resizing it with learned potentials", "space_group": "P2_1/m", "cell": {"a": 12.583, "b": 3.944, "c": 13.039, "beta": 99.11}, "sites": [["Ca", "2e", 0.0134, 0.25, 0.2085], ["Ca", "2e", 0.6046, 0.25, 0.7078], ["Ca", "2e", 0.715, 0.25, 0.0645], ["Ca", "2e", 0.7814, 0.25, 0.3921], ["Rh", "2e", 0.0539, 0.25, 0.454], ["Rh", "2e", 0.1617, 0.25, 0.7762], ["Rh", "2e", 0.2283, 0.25, 0.1042], ["Rh", "2e", 0.4162, 0.25, 0.5006], ["Rh", "2e", 0.4856, 0.25, 0.9256], ["Rh", "2e", 0.5603, 0.25, 0.224], ["Rh", "2e", 0.8421, 0.25, 0.6406], ["Rh", "2e", 0.9258, 0.25, 0.9686], ["P", "2e", 0.0285, 0.25, 0.6286], ["P", "2e", 0.1098, 0.25, 0.9407], ["P", "2e", 0.239, 0.25, 0.4246], ["P", "2e", 0.3438, 0.25, 0.783], ["P", "2e", 0.4104, 0.25, 0.0898], ["P", "2e", 0.5539, 0.25, 0.4003], ["P", "2e", 0.8115, 0.25, 0.811]]}}, "values": {"formation_energy_eV_per_atom": -1.111, "energy_above_hull_meV_per_atom": 0, "cohesive_energy_eV_per_atom": 5.09, "band_gap_eV": 0.0, "states_at_fermi_level_per_eV_per_atom": 0.44, "unenhanced_sommerfeld_coefficient_mJ_per_K2_per_mol_of_atoms": 1.03, "density_g_per_cm3": 6.26, "volume_Å3_per_atom": 16.76, "magnetic_order": "none", "dimensions_of_bonding": 3, "is_polar": false, "nearest_neighbours_Å": {"Rh–P": 2.26, "Ca–P": 2.74}, "neighbours": {"Ca1": "6 P (2 at 2.97 and 4 at 3.02 Å) and 2 Rh at 3.01 Å [CaP₆ trigonal prism; 1 more P at 3.65 Å]", "Ca2": "8 P at 2.74 to 3.51 Å and 7 Rh at 3.07 to 3.38 Å [1 more P at 3.99 Å]", "Ca3": "6 P (2 at 2.96, 2 at 2.98 and 2 at 3.04 Å) [CaP₆ trigonal prism; 1 more P at 3.69 Å]", "Ca4": "7 P at 2.87 to 3.25 Å and 7 Rh at 3.11 to 3.37 Å", "Rh1, Rh5 and Rh8": "4 P at 2.32 to 2.45 Å and 4 Rh at 2.76 to 2.81 Å [RhP₄ tetrahedron, angles 107 to 116°]", "Rh2": "3 P (1 at 2.26, 1 at 2.35 and 1 at 2.36 Å) [RhP₃ trigonal plane]", "Rh3": "4 P (1 at 2.33, 2 at 2.35 and 1 at 2.41 Å) and 2 Rh at 2.81 Å [RhP₄ tetrahedron, angles 106 to 114°]", "Rh4, Rh6 and Rh7": "4 P at 2.29 to 2.39 Å and 2 Rh at 2.77 to 2.87 Å [RhP₄ tetrahedron, angles 98 to 126°]", "P1, P2 and P5": "5 Rh at 2.33 to 2.45 Å and 4 Ca at 2.96 to 3.33 Å", "P3 and P4": "4 Rh at 2.26 to 2.41 Å and 4 Ca at 2.98 to 3.45 Å", "P6 and P7": "4 Rh at 2.31 to 2.36 Å and 3 Ca at 2.74 to 2.98 Å"}, "shortest_distances_of_other_pairs_Å": {"Ca–Ca": 3.94}, "lowest_mixture_of_other_formulas": [{"formula": "Ca2Rh3P3", "space_group": "Pmmn", "share_of_atoms": 0.541, "formation_energy_eV_per_atom": -1.126, "structure_is_from": "OQMD"}, {"formula": "Ca5Rh19P12", "space_group": "P-62m", "share_of_atoms": 0.271, "formation_energy_eV_per_atom": -1.03, "structure_is_from": "the Materials Project"}, {"formula": "CaRh2P2", "space_group": "P3_221", "share_of_atoms": 0.188, "formation_energy_eV_per_atom": -1.1, "structure_is_by_analogy": true}], "energy_above_that_mixture_meV_per_atom": -16}, "notes_on_the_results": {"notes": ["Through its 6 to 8 P, each Ca shares faces with 2 Ca and 0 to 4 Rh, edges with 2 to 5 Ca and 5 to 9 Rh, and corners with 6 to 8 Ca and 10 to 12 Rh. Through its 3 to 4 P, each Rh shares faces with 0 to 3 Ca, edges with 1 to 6 Ca and 0 to 4 Rh, and corners with 1 to 8 Ca and 7 to 11 Rh (Rh–P–Rh 106 to 146°).", "The relaxed crystal is itself among the listed phases, one built by analogy with a form of Ca₄Ir₈P₇.", "No lower state came from starting with parallel spins."]}, "run_times": {"relaxation_and_ground_state": ["The learned potential PET-MAD, first guess at the structure, which DFT may not use (38 atoms): 20 s on 4 vCPUs (AMD EPYC).", "r²SCAN single point, 5 runs (38 atoms): from 18 s (18 k-points, spin-polarised) to 46 s (60 k-points, spin-polarised, light settings) on 16 vCPUs (Intel Xeon), summing to 2.6 min.", "r²SCAN relaxation (38 atoms, 60 k-points, 7 steps): 52 s on 16 vCPUs (Intel Xeon).", "r²SCAN single point with band energies (38 atoms, 72 k-points, bands at 132 k-points): 2.1 min on 16 vCPUs (Intel Xeon).", "Together these used 92 vCPU-minutes."]}}